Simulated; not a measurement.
{"formula": "VCu", "space_group": "P2_1/m", "property": "relaxed structure and formation energy", "method": {"name": "r²SCAN", "program": "dft", "known_error": "On magnetic metals in our tests, it missed measured formation enthalpies by 0.08 eV per atom and volumes by 2% on average. Its competing phases and elements may have used any of our builds. Put on one zero, their energies agreed within 0.13 meV per atom in nine of ten, but about one magnetic run in fifty ended in another state."}, "notes": ["A learned potential took the relaxation's first steps, and DFT finished it. No distortion of lower symmetry was looked for, except any that an order of spins or orbitals brings, so the crystal may be unstable against one.", "The hull is built from a list of measured and predicted phases of these elements, in the same method. Most of those were relaxed by a learned potential and then loosely by DFT, which in a few left the potential's cell as it was.", "In our tests the cohesive energies of 22 transition metals missed by 0.4 eV per atom on average, and a compound carries its elements' errors in proportion.", "The states at the Fermi level are averaged over about 0.1 eV.", "The formation energy is relative to bcc V and fcc Cu.", "Our list of phases has no other structure of this formula, so none was compared.", "r²SCAN can give a metal moments that are too large, or that the real one lacks, and can choose the wrong order."], "values": {"formation_energy_eV_per_atom": 0.059, "energy_above_hull_meV_per_atom": 59, "cohesive_energy_eV_per_atom": 4.22, "band_gap_eV": 0.0, "states_at_fermi_level_per_eV_per_atom": 0.51, "unenhanced_sommerfeld_coefficient_mJ_per_K2_per_mol_of_atoms": 1.21, "density_g_per_cm3": 7.52, "volume_Å3_per_atom": 12.64, "magnetic_order": "antiferromagnetic", "kind_of_order_is_decided_in_this_method": true, "net_moment_μB_per_formula_unit": 0.0, "dimensions_of_bonding": 3, "is_polar": false, "nearest_neighbours_Å": {"Cu–Cu": 2.53, "V–V": 2.53}, "neighbours": {"V": "4 V (2 at 2.53 and 2 at 2.61 Å) and 8 Cu at 2.61 to 2.72 Å [anticuboctahedron]", "Cu": "4 Cu (2 at 2.53 and 2 at 2.56 Å) and 8 V at 2.61 to 2.72 Å [anticuboctahedron]"}, "lowest_mixture_of_other_formulas": [{"formula": "V3Cu2", "space_group": "I4/mmm", "share_of_atoms": 0.833, "formation_energy_eV_per_atom": -0.001, "structure_is_from": "OQMD"}, {"formula": "Cu", "share_of_atoms": 0.167}], "energy_above_that_mixture_meV_per_atom": 59}, "structure": {"cell": {"a": 2.526, "b": 4.283, "c": 4.672, "beta": 90.62}, "sites": [["V", "2e", 0.0131, 0.25, 0.3404], ["Cu", "2e", 0.5019, 0.25, 0.8505]], "relaxed_in": "r²SCAN", "before_relaxation": {"source": "a calculated one from the Alexandria database", "space_group": "P2_1/m", "cell": {"a": 2.442, "b": 4.254, "c": 4.871, "beta": 94.31}, "sites": [["V", "2e", 0.0934, 0.25, 0.3504], ["Cu", "2e", 0.5141, 0.25, 0.8608]]}}, "run_times": {"relaxation_and_ground_state": ["The learned potential PET-OMat, first guess at the structure, which DFT may not use (4 atoms): 8 s on 4 vCPUs (AMD EPYC).", "r²SCAN single point, 32 runs: from 4 s (4 atoms, 660 k-points, light settings) to 2.0 min (8 atoms, 360 k-points, spin-polarised, light settings) on 4 vCPUs, summing to 12 min.", "r²SCAN single point (8 atoms, 2,304 k-points, spin-polarised): 5 s on one H100 GPU.", "r²SCAN relaxation, 5 runs (spin-polarised): from 45 s (8 atoms, 360 k-points, 8 steps) to 2.5 min (8 atoms, 448 k-points, 7 steps) on 4 vCPUs, summing to 7.5 min.", "r²SCAN relaxation, 4 runs (spin-polarised): from 5 s (8 atoms, 384 k-points, 8 steps) to 8 s (8 atoms, 2,304 k-points, 8 steps) on one H100 GPU, summing to 26 s.", "r²SCAN relaxation, 2 runs (4 atoms, 4,312 k-points, spin-polarised, 8 steps): 59 to 74 s each on 16 vCPUs.", "r²SCAN single point with band energies (8 atoms, 2,304 k-points, bands at 582 k-points, spin-polarised): 4.7 min on 4 vCPUs (Intel Xeon Platinum 8259CL).", "Together these used 2.2 vCPU-hours and 30 s of an H100."]}}